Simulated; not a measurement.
{"title": "On bare bixbyite In₂O₃(111), CCl₄ hands one Cl to one In atom, while the rest of it bonds to an O atom", "sort": "barrier of a ligand's transfer to an oxide", "process": "A model of a step in thermal atomic layer etching. Materials and reagents are varied systematically, so this pair needn't be a known or workable etch.", "equation": "O* + CCl₄ → O–CCl₃* + Cl*", "notation": "A star marks what is bound to the surface. Each gas is the one written molecule, though some would condense or form dimers, as those of Al and Ga do strongly.", "surface": "bare bixbyite In₂O₃(111). The reacting atom is one of the top In atoms, chosen for its low coordination. It starts with 5 O as neighbours. Only paths that hand the ligand to that atom were searched.", "series": [{"series": "On oxides, CCl₄ hands one Cl to a metal atom, while the rest of it bonds to an O atom", "what_changes": "the surface", "here": "bare bixbyite In₂O₃(111)"}, {"series": "On the (111) face of a bixbyite oxide, CCl₄ hands one Cl to a metal atom, while the rest of it bonds to an O atom", "what_changes": "the compound", "here": "In₂O₃"}, {"series": "On bare bixbyite In₂O₃(111), a reagent hands one Cl to one In atom, while the rest of it bonds to an O atom", "what_changes": "the reagent", "here": "CCl₄"}, {"series": "On bare bixbyite In₂O₃(111), a compound of C hands one Cl to one In atom, while the rest of it bonds to an O atom", "what_changes": "the ligands that stay", "here": "CCl₄"}], "method": {"slab": "The slab was cut from the bulk crystal, with 3 trilayers, of which the lowest is held. Its back is bare and relaxed. For this record DFT relaxed all but the 40 held atoms of the slab's 120 (In₄₈O₇₂), in a periodic cell of 14.32 by 14.32 Å at 120° (1.78 nm²) that is 25 Å high.", "dft": "Plane-wave PAW DFT, with a cutoff of 540 eV (around which the plane waves fade out), the Γ point alone, Gaussian smearing of 0.02 eV and a dipole correction. Each gas is one molecule in a box, at the same cutoff. Structures were converged on r²SCAN+rVV10's own forces, to 0.03 eV/Å unless a doubt says otherwise, by our optimiser, in which a learned potential only chooses the next point. Each energy is then a single point with a search for lower electronic states, magnetic ones included. The values in HSE06-D3(BJ), rev-vdW-DF2 and RPBE are such single points on r²SCAN+rVV10's structures, and not those methods' own minima or saddles. RPBE has no dispersion term, so can put a state that dispersion binds, as it does a large adsorbed molecule, far too high.", "search": "Paths were searched with the potential PET-MAD (PET-MAD-S 1.6, learned from r²SCAN without spin), with D3(BJ) added. From 32 choices of reacting atoms it relaxed 188 poses with the bonds half made, tried to climb from 3 of them to saddles, and drove the bonds from 52 other starts, and found 10 paths, repeats included. The choices were of these sorts: C goes to a bridging O of the same In atom; C goes to a bridging O that isn't bonded to that In atom. 3 of the lowest paths were then tried in DFT. The record gives one that runs downhill from the gas if there is one, and otherwise the lowest, preferring those without side reactions. Each saddle has a negative curvature in DFT, and was followed down on both sides. A lower path, or another reaction altogether, may exist. Any barrier between the gas and the path's start wasn't searched for in DFT.", "zero_point_terms": "They are harmonic, from the vibrations of 13 atoms at and around the reacting bonds, with all the others held.", "warnings": "The optimiser's points go through the program's interface for dynamics, which can warn of a trajectory's energy whenever the search jumps to an unrelated structure. A real change of electronic state at a given structure shows against its single point, and is then listed as a doubt."}, "known_errors": ["This sort of step hasn't been checked against measurements on surfaces.", "A search with twice the effort and another seed led DFT to a highest saddle or a product over 0.1 eV lower in 8 of 28 repeated cases (by up to 1.19 eV), and to another sort of outcome in 3. On bare oxides alone, it found a lower one in 4 of 7. A finer k-mesh changed 14 cases' energies by 0.003 eV on average (0.4% of their mean size), and by at most 0.01.", "Molecules and crystals passed our check of the changes between like cases, against measured or tabulated enthalpies, which include the vibrations that these energies lack. r²SCAN+rVV10's mean errors, with their shares of the enthalpies' mean size, were 0.17 eV (5%) for 19 sublimations of halides, 0.10 eV (9%) for 13 gaseous dimers and adducts, 0.31 eV (33%) for 9 gas reactions that each exchange two to four F for Cl (half of it from InF₃ alone) and 0.33 eV (35%) for 4 reactions that form gaseous acetylacetonates. In the first two groups its values mostly lie above the enthalpies. On r²SCAN+rVV10's structures the four shares were 4, 8, 50 and 52% in HSE06-D3(BJ); 11, 10, 39 and 46% in rev-vdW-DF2; 43, 42, 41 and 53% in RPBE; 4, 5, 35 and 24% in ωB97M-V.", "Energies are electronic ones, extrapolated to no smearing, with no zero-point, thermal or entropy terms and no spin–orbit coupling. They hold for this slab and coverage, and the slab's size wasn't varied for this case.", "Products in which the halogen has also taken the site of one of the surface's O weren't sought, so the series leave out the few that turned up. "], "doubts": ["Some of these results are doubtful; see the notes after them."], "reacting_bonds": {"site_and_mechanism": "C goes to a bridging O of the same In atom", "bonds_to_form": ["Cl123–In107", "C121–O116"], "bonds_to_break": ["C121–Cl123"], "bonds_free_to_break_or_stay": ["O116–In107"]}, "outcome": "One saddle was found on the path.", "values": [{"quantity": "barrier", "definition": "The energy of the saddle less that of the adsorbed complex. The path itself starts 0.08 eV above the latter, and no barrier between those two was calculated.", "eV": {"r²SCAN+rVV10": 0.64, "HSE06-D3(BJ)": 0.89, "rev-vdW-DF2": 0.55, "RPBE": 0.47}, "agreement": "The slab's 3 methods with dispersion span 0.34 eV, or 53% of r²SCAN+rVV10's value.", "zero_point_term_to_add_eV": {"r²SCAN+rVV10": -0.02}}, {"quantity": "saddle's energy from the gas", "definition": "The energy of the saddle less that of the reactants apart. It's negative where the saddle lies below the gas's level.", "eV": {"r²SCAN+rVV10": -0.25, "HSE06-D3(BJ)": 0.03, "rev-vdW-DF2": -0.11, "RPBE": 0.75}, "agreement": "The slab's 3 methods with dispersion lie on both sides of zero, and span 0.28 eV, or 112% of r²SCAN+rVV10's value. RPBE, without dispersion, has the opposite sign to r²SCAN+rVV10.", "zero_point_term_to_add_eV": {"r²SCAN+rVV10": 0.0}}, {"quantity": "reverse barrier", "definition": "The energy of the saddle less that of the path's end.", "eV": {"r²SCAN+rVV10": 2.84, "HSE06-D3(BJ)": 3.12, "rev-vdW-DF2": 2.49, "RPBE": 2.17}, "agreement": "The slab's 3 methods with dispersion span 0.63 eV, or 22% of r²SCAN+rVV10's value.", "zero_point_term_to_add_eV": {"r²SCAN+rVV10": -0.03}}, {"quantity": "largest rise", "definition": "Each method's own largest rise from one state to a later one, between the reactants and the products, among the states that it calculated. In r²SCAN+rVV10 it's from the adsorbed complex to the saddle.", "eV": {"r²SCAN+rVV10": 0.64, "HSE06-D3(BJ)": 0.89, "rev-vdW-DF2": 0.55, "RPBE": 0.75}, "agreement": "The slab's 3 methods with dispersion span 0.34 eV, or 53% of r²SCAN+rVV10's value.", "zero_point_term_to_add_eV": {"r²SCAN+rVV10": -0.02}}, {"quantity": "adsorption energy", "definition": "The energy of the adsorbed complex less that of the reactants apart. It's negative where the gas binds, before it reacts. Only places near the reacting sites were searched.", "eV": {"r²SCAN+rVV10": -0.89, "HSE06-D3(BJ)": -0.86, "rev-vdW-DF2": -0.66, "RPBE": 0.28}, "agreement": "The slab's 3 methods with dispersion agree on the sign, and span 0.23 eV, or 26% of r²SCAN+rVV10's value. RPBE, without dispersion, has the opposite sign to r²SCAN+rVV10.", "zero_point_term_to_add_eV": {"r²SCAN+rVV10": 0.02}}, {"quantity": "reaction energy", "definition": "The energy of the path's end less that of the reactants apart. It's negative where the step releases energy. The product is the minimum in which this path ends, and may not be the lowest.", "eV": {"r²SCAN+rVV10": -3.09, "HSE06-D3(BJ)": -3.09, "rev-vdW-DF2": -2.59, "RPBE": -1.42}, "agreement": "The slab's 3 methods with dispersion agree on the sign, and span 0.50 eV, or 16% of r²SCAN+rVV10's value. RPBE, without dispersion, has the same sign as r²SCAN+rVV10.", "zero_point_term_to_add_eV": {"r²SCAN+rVV10": 0.04}}, {"quantity": "reaction energy to the lowest product found", "definition": "The same equation's energy, to a product that DFT relaxed from a given start, which came from a separate calculation of how this gas splits on this face. No path to that product is given. This case's series take this value. Its route or site: C goes to a bridging O that isn't bonded to that In atom. In it In107 is bonded to O116, O110, O78, O109 and O89; O119 is bonded to C121, In100, In105 and In98; C121 is bonded to O119, Cl125, Cl123 and Cl124; Cl122 is bonded to In102 and In105. In that product the ligand is mainly on another metal atom than the reacting one.", "eV": {"r²SCAN+rVV10": -3.33, "HSE06-D3(BJ)": -3.38, "rev-vdW-DF2": -2.8, "RPBE": -1.58}, "agreement": "The slab's 3 methods with dispersion agree on the sign, and span 0.58 eV, or 17% of r²SCAN+rVV10's value. RPBE, without dispersion, has the same sign as r²SCAN+rVV10."}], "rate_constants": {"about": "log₁₀ of rates in s⁻¹ over one saddle at one site, by harmonic transition-state theory. Each takes its method's energies, and r²SCAN+rVV10's quantum vibrations of the atoms that the zero-point terms cover, with those under 50 cm⁻¹ raised to that. The spread is that of the methods with dispersion. It isn't the whole error, since tunnelling, other paths, anharmonic motion and the other atoms' entropy are left out. None is given where a barrier is too low for the theory, or from a molecule that the method binds by under 3kT. They haven't been checked against measurements, and aren't rates of growth or etching.", "tables": [{"of": "From the gas over the saddle. It's for a free site and an ideal gas at 1 Torr, and holds while adsorbed molecules mostly desorb again. None is given where they would mostly fill the site.", "rates": [{"celsius": 150, "log10_per_second": {"r²SCAN+rVV10": 4.3, "HSE06-D3(BJ)": 1.0, "rev-vdW-DF2": 2.6, "RPBE": -7.5}, "spread_in_decades": 3.3}, {"celsius": 250, "log10_per_second": {"r²SCAN+rVV10": 3.9, "HSE06-D3(BJ)": 1.2, "rev-vdW-DF2": 2.6, "RPBE": -5.6}, "spread_in_decades": 2.7}, {"celsius": 350, "log10_per_second": {"r²SCAN+rVV10": 3.7, "HSE06-D3(BJ)": 1.4, "rev-vdW-DF2": 2.6, "RPBE": -4.3}, "spread_in_decades": 2.3}]}, {"of": "From the adsorbed complex over the saddle. The molecule can desorb instead, so this doesn't rank gases by how readily they react.", "rates": [{"celsius": 150, "log10_per_second": {"r²SCAN+rVV10": 5.5, "HSE06-D3(BJ)": 2.5, "rev-vdW-DF2": 6.5, "RPBE": null}, "spread_in_decades": 4.0}, {"celsius": 250, "log10_per_second": {"r²SCAN+rVV10": 7.0, "HSE06-D3(BJ)": 4.6, "rev-vdW-DF2": 7.8, "RPBE": null}, "spread_in_decades": 3.2}, {"celsius": 350, "log10_per_second": {"r²SCAN+rVV10": 8.0, "HSE06-D3(BJ)": 5.9, "rev-vdW-DF2": 8.7, "RPBE": null}, "spread_in_decades": 2.8}]}, {"of": "Backwards from the path's end over the saddle.", "rates": [{"celsius": 150, "log10_per_second": {"r²SCAN+rVV10": -20.6, "HSE06-D3(BJ)": -24.0, "rev-vdW-DF2": -16.4, "RPBE": -12.6}, "spread_in_decades": 7.6}, {"celsius": 250, "log10_per_second": {"r²SCAN+rVV10": -14.2, "HSE06-D3(BJ)": -16.9, "rev-vdW-DF2": -10.8, "RPBE": -7.7}, "spread_in_decades": 6.1}, {"celsius": 350, "log10_per_second": {"r²SCAN+rVV10": -9.8, "HSE06-D3(BJ)": -12.1, "rev-vdW-DF2": -6.9, "RPBE": -4.4}, "spread_in_decades": 5.2}]}]}, "notes": ["The ligand lands beside the reacting atom, on In105 and In102, and not In107."], "states": {"about": "All of these are r²SCAN+rVV10's, unless a key names another method. An atom's number is its place in the cell, and a bonded neighbour is any atom within about 1.3 times the sum of the covalent radii, which at a saddle can be a mere contact. Energies count from the surface before the step, with any arriving gas far away. An imaginary wavenumber is from DFT's curvature along a direction that the optimiser's model gave, so its size is a lower limit. A slab's gap and edges are those of the whole thin slab at its k-points, surface states and underside included, so they aren't the material's own. Where a molecule has no bound empty level, its LUMO is a state of its box. The dipole is the whole cell's, and is positive where its positive end is on top.", "in_order": [{"state": "the surface before the step", "is": "a minimum", "lengths_Å": {"O116–In107": 2.1}, "bonded_neighbours_Å": {"In107": "O116 2.10, O78 2.13, O109 2.13, O110 2.15, O89 2.30", "O116": "In107 2.10, In105 2.15, In93 2.15"}, "bader_charges_e": {"In107": 1.91, "O116": -1.25}, "gap_eV": {"r²SCAN+rVV10": 1.42, "HSE06-D3(BJ)": 2.39}, "band_edges_from_the_vacuum_eV": {"r²SCAN+rVV10": {"highest_filled": -6.51, "lowest_empty": -5.09}, "HSE06-D3(BJ)": {"highest_filled": -7.19, "lowest_empty": -4.8}}, "dipole_e_Å": 0.0}, {"state": "the arriving gas", "is": "a molecule of CCl₄", "lengths_Å": {"C121–Cl123": 1.77}, "bonded_neighbours_Å": {"C121": "Cl125 1.77, Cl124 1.77, Cl123 1.77, Cl122 1.77", "Cl123": "C121 1.77"}, "bader_charges_e": {"C121": 0.54, "Cl123": -0.13}, "homo_lumo_gap_eV": {"r²SCAN+rVV10": 5.31, "HSE06-D3(BJ)": 6.55}}, {"state": "the adsorbed complex", "is": "a minimum off the path, the lowest that was found with the gas whole, which may lie at another site", "energy_eV": -0.89, "lengths_Å": {"C121–Cl123": 1.79, "Cl123–In102": 3.02, "Cl122–In105": 3.06}, "bonded_neighbours_Å": {"In102": "O114 2.09, O89 2.14, O75 2.15, O110 2.16, O91 2.29, Cl123 3.02", "In105": "O119 2.11, O81 2.14, O86 2.15, O89 2.17, O116 2.17", "C121": "Cl124 1.76, Cl122 1.78, Cl123 1.79, Cl125 1.79", "Cl122": "C121 1.78", "Cl123": "C121 1.79, In102 3.02"}, "bader_charges_e": {"In102": 1.91, "In105": 1.9, "C121": 0.51, "Cl122": -0.13, "Cl123": -0.14, "sum over the atoms from the gas": 0.0}, "gap_eV": {"r²SCAN+rVV10": 1.45, "HSE06-D3(BJ)": 2.42}, "dipole_e_Å": 0.32, "other_bonds_since_the_reactants": "In102–Cl123 formed"}, {"state": "the path's start", "is": "a minimum", "energy_eV": -0.81, "lengths_Å": {"Cl123–In107": 4.63, "C121–O116": 4.24, "C121–Cl123": 1.8, "O116–In107": 2.1}, "other_bonds_since_the_reactants": "In102–Cl123 and In105–Cl122 formed"}, {"state": "the saddle", "is": "a saddle", "energy_eV": -0.25, "lengths_Å": {"Cl123–In107": 4.06, "C121–O116": 3.73, "C121–Cl123": 2.54, "O116–In107": 2.11}, "angles_deg": {"C121–Cl123–In107": 88, "O116–In107–Cl123": 65, "Cl123–C121–O116": 69, "In107–O116–C121": 104}, "imaginary_wavenumber_per_cm": 143, "bonded_neighbours_Å": {"In107": "O116 2.11, O78 2.12, O110 2.14, O109 2.14, O89 2.28", "O116": "In107 2.11, In93 2.16, In105 2.17", "C121": "Cl122 1.65, Cl124 1.68, Cl125 1.69", "Cl123": "In105 2.84, In102 2.94"}, "bader_charges_e": {"In107": 1.9, "O116": -1.26, "C121": 0.49, "Cl123": -0.58, "sum over the atoms from the gas": -0.03}, "gap_eV": {"r²SCAN+rVV10": 0.82, "HSE06-D3(BJ)": 1.64}, "dipole_e_Å": 0.85, "other_bonds_since_the_reactants": "In102–Cl123 and In105–Cl123 formed"}, {"state": "the path's end", "is": "a minimum", "energy_eV": -3.09, "lengths_Å": {"Cl123–In107": 4.27, "C121–O116": 1.31, "C121–Cl123": 4.03, "O116–In107": 2.39}, "bonded_neighbours_Å": {"In107": "O110 2.09, O109 2.09, O78 2.13, O89 2.20, O116 2.39, Cl125 2.82", "O116": "C121 1.31, In107 2.39, In93 2.43", "C121": "O116 1.31, Cl122 1.79, Cl124 1.80, Cl125 1.88", "Cl123": "In105 2.70, In102 2.71"}, "bader_charges_e": {"In107": 1.92, "O116": -1.27, "C121": 1.14, "Cl123": -0.66, "sum over the atoms from the gas": -0.13}, "gap_eV": {"r²SCAN+rVV10": 1.46, "HSE06-D3(BJ)": 2.44}, "dipole_e_Å": -0.2, "other_bonds_since_the_reactants": "In102–Cl123, In105–Cl123 and In107–Cl125 formed, and In105–O116 parted"}]}, "structures": {"about": "Positions in Å of the reacting groups and the atoms that hold them, with the vacuum along +z. The minima and saddles are r²SCAN+rVV10's. The slab is periodic in its plane, so two bonded atoms may be printed a cell apart.", "the path's start": "O78 5.52 3.11 10.99; O89 3.24 4.22 12.34; In93 3.32 -0.17 12.85; In102 3.70 6.24 12.86; In105 1.81 2.73 12.97; In107 5.17 3.21 13.09; O109 6.98 2.15 13.50; O110 5.55 5.29 13.46; O116 3.67 1.82 13.56; C121 2.72 4.73 16.50; Cl122 1.40 3.81 15.70; Cl123 2.94 6.32 15.69; Cl124 4.22 3.81 16.40; Cl125 2.28 5.01 18.18", "the saddle": "O78 5.55 3.09 10.97; O89 3.27 4.17 12.23; In93 3.32 -0.15 12.86; In102 3.63 6.18 12.90; In105 1.81 2.80 13.02; In107 5.16 3.20 13.06; O109 6.97 2.14 13.50; O110 5.52 5.27 13.49; O116 3.66 1.84 13.64; C121 2.35 3.22 16.85; Cl122 1.38 2.01 16.31; Cl123 1.98 4.87 14.95; Cl124 4.02 3.07 16.70; Cl125 1.78 4.24 18.08", "the path's end": "O78 5.56 3.10 11.00; O89 3.34 3.99 12.38; In93 3.29 -0.27 12.79; In102 3.54 6.18 12.99; In105 1.68 2.94 13.17; In107 5.32 3.35 13.10; O109 6.98 2.14 13.47; O110 5.51 5.41 13.45; O116 3.86 1.72 14.06; C121 3.94 1.76 15.37; Cl122 2.32 1.75 16.14; Cl123 1.79 5.11 14.76; Cl124 4.91 0.45 16.12; Cl125 4.78 3.36 15.86"}, "notes_on_the_results": {"doubts": ["Another proposed path, which might be lower, came to nothing in DFT. The path has a hump, at which no saddle was found."]}, "run_times": ["search for a molecule's low forms with the learned potential OrbMol-v2 (5 atoms): 11 s on 8 vCPUs (Intel Xeon).", "search for the step's paths with the learned potential PET-MAD and D3(BJ) (125 atoms): 12,326 s on 16 vCPUs (AMD EPYC).", "r²SCAN+rVV10 relaxation, with the learned potential PET-MAD choosing the steps, 7 runs (120 to 125 atoms): 52 to 386 s each on 16 vCPUs (AMD EPYC, AMD EPYC 9755).", "r²SCAN+rVV10 single point, with a search for lower electronic states, 11 runs (120 to 125 atoms): 85 to 182 s each on 16 vCPUs (AMD EPYC, AMD EPYC 9755).", "r²SCAN+rVV10 relaxation of a molecule in the DFT code, with the learned potential PET-MAD choosing the steps (5 atoms): 22 s on 8 vCPUs (AMD EPYC).", "r²SCAN+rVV10 single point of a molecule in the DFT code, with a search for lower electronic states (5 atoms): 18 s on 8 vCPUs (AMD EPYC).", "r²SCAN+rVV10 search for saddles and their ends in the DFT code, with the learned potential PET-MAD choosing the steps (125 atoms): 4,187 s on 16 vCPUs (AMD EPYC).", "search for the lowest product with the learned potential PET-MAD and D3(BJ) (125 atoms): 655 s on 16 vCPUs (AMD EPYC).", "rev-vdW-DF2 single point, with a search for lower electronic states, 3 runs (120 to 125 atoms): 63 to 128 s each on 16 vCPUs (AMD EPYC, AMD EPYC 9755).", "RPBE single point, with a search for lower electronic states, 3 runs (120 to 125 atoms): 44 to 85 s each on 16 vCPUs (AMD EPYC, AMD EPYC 9755).", "HSE06-D3(BJ) single point, with a search for lower electronic states (125 atoms): 458 s on 16 vCPUs (AMD EPYC).", "ωB97M-V single point, with a search for lower electronic states (125 atoms): 2,648 s on 16 vCPUs (Intel Xeon).", "rev-vdW-DF2 single point of a molecule in the DFT code, with a search for lower electronic states (5 atoms): 24 s on 8 vCPUs (AMD EPYC).", "RPBE single point of a molecule in the DFT code, with a search for lower electronic states (5 atoms): 11 s on 8 vCPUs (AMD EPYC).", "HSE06-D3(BJ) single point of a molecule in the DFT code, with a search for lower electronic states (5 atoms): 26 s on 8 vCPUs (AMD EPYC).", "HSE06-D3(BJ) single point, with a search for lower electronic states (120 atoms): 17 s on one H200.", "rev-vdW-DF2 single points on 3 structures in the DFT code, with a search for lower electronic states (125 atoms): 224 s on 16 vCPUs (AMD EPYC).", "RPBE single points on 3 structures in the DFT code, with a search for lower electronic states (125 atoms): 198 s on 16 vCPUs (AMD EPYC).", "HSE06-D3(BJ) single points on 3 structures in the DFT code, with a search for lower electronic states (125 atoms): 56 s on one H100.", "r²SCAN+rVV10 force constants by finite differences in the DFT code, 4 runs (120 to 125 atoms): 608 to 1,013 s each on 16 vCPUs (AMD EPYC).", "r²SCAN+rVV10 force constants by finite differences in the DFT code (5 atoms): 120 s on 8 vCPUs (AMD EPYC).", "HSE06-D3(BJ) single point, with a search for lower electronic states (125 atoms): 24 s on one H100."]}